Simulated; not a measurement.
{"material": "amorphous SiO₂/largely crystalline HfO₂ with an oxide layer of 75% La and 25% Al", "family": "dipole layers between amorphous silica and largely crystalline hafnia", "design": {"dopant": "La", "codopant": "Al", "share": 25}, "added_cations_1e14_per_cm2": {"Al": 1.81, "La": 5.44}, "method": "Learned potentials made this structure. NEP89 quenched the two films, and PET-MAD relaxed them, and then, with every mass set to 25 u, melted the middle of the stack at 5000 K, held it at 3200 K for 4.5 ps, cooled it to 1400 K in 9 ps and then to 100 K, and relaxed it. r²SCAN at 500 eV (PAW, Γ point, dipole correction) then relaxed it for up to 12 steps, towards 0.12 eV/Å. Atoms tagged 0 stayed where the potentials put them, and those tagged 2 moved as one body. The undoped stacks' and crystalline oxides' values were calculated beforehand in the DFT code, with the same PAW files. A threshold shift is the vacuum step of a blank, which is the same stack with a layer of HfO₂, less this stack's.", "check_against_measurements": "This method missed its check: for six elements, differences between mean shifts were 0.32 V off, where 0.25 was allowed and predicting no change gives 0.44. That supports a large change's direction, and not its size. The other quantities are unchecked. Measured with Al alone, in other stacks: +40 mV for each 10¹⁴/cm² (Suarez-Segovia et al., IEEE Electron Device Letters), and +0.12 V for 0.56 nm of its oxide (Zheng et al., IEEE Transactions on Electron Devices, 2022).", "limits": "There is no silicon channel, gate metal or fixed charge, and the layer was put at the interface by hand. The potentials have no explicit long-range electrostatics. PET-MAD's energies favour large dipoles more than r²SCAN's do, so it probably exaggerates differences between layers. The slab's free faces can set its gap. The melt's height is fixed by an assumed volume for each oxide, which the added thickness mostly repeats.", "note": "This is one small glass. Its step scatters from glass to glass by 0.6 to 1.2 V, depending on the layer, so only the mean of many is a prediction. A state's shares are as the DFT code divides it among the atoms, and another division would give other shares.", "zero_of_the_shifts": "The blank only adds HfO₂ to HfO₂, which should shift nothing, yet its vacuum step lies 0.26 ± 0.05 V from that of the stack with no layer, for an unknown cause. So the zero of these shifts is unsure by about that much, and those from the blank were mostly more negative than the measured ones.", "threshold_shift_of_all_cells_V": {"mean": -0.486, "standard_error": 0.073, "cells": 128, "mean_from_the_stack_with_no_layer": -0.221}, "r2SCAN": {"vacuum_step_hafnia_less_silica_eV": -0.554, "slab_gap_eV": 3.991, "highest_filled_state_shares": {"O": 0.96, "Si": 0.0, "Hf": 0.04, "La": 0.0, "Al": 0.0}, "lowest_empty_state_shares": {"O": 0.46, "Si": 0.0, "Hf": 0.39, "La": 0.14, "Al": 0.0}, "threshold_shift_V": -1.091, "largest_force_left_eV_per_angstrom": 0.117, "dopants": {"Al": {"effective_coordination_number": 4.33, "oxygen_bond_angstrom": 1.812, "share_of_its_oxygens_on_Si": 0.22, "share_of_its_oxygens_on_Hf": 0.78}, "La": {"effective_coordination_number": 5.64, "oxygen_bond_angstrom": 2.431, "share_of_its_oxygens_on_Si": 0.27, "share_of_its_oxygens_on_Hf": 0.73}}, "Si_O_Si_bridges": 44, "oxygens_on_one_Si": 8, "O_O_bonds": 0}, "structure_from_the_learned_potentials": {"cell_angstrom": [10.5, 10.5, 29.0], "elements": "O O O O O O Si Si Si O O O Si O Si Si Si Si O O O O O Si O O O Si O O Si O O O Si O O O Si O O Si O O O O O Si Si O Si O O O O O Si O O Si O Si O Si Si Si O O Si O O O O Hf Hf O Hf Hf O O Hf O O O Hf O O O O O O O Hf O Hf O O O O O Hf Hf O O O Hf Hf Hf O Hf O Hf O O O Hf O Hf O O O O O Hf O O O O O Hf O O Hf O Hf O O O Hf O O Hf Hf O La O La Al O O O O O O La O La Al La La O O O O", "tags": "11001100000011010001100001110101101101101100000100001011100001010101011112222112122221212122212121222122211211112112121221211112221211111111221211111111111111111111", "positions_angstrom": [[1.093, 6.042, 11.899], [3.388, 5.457, 10.695], [2.245, 6.961, 6.048], [9.739, 0.756, 5.261], [0.431, 1.264, 11.128], [6.425, 10.203, 10.618], [4.377, 3.445, 6.829], [8.325, 4.834, 6.61], [2.793, 5.748, 6.976], [3.972, 4.904, 6.197], [1.731, 2.239, 8.899], [9.006, 8.667, 5.589], [4.096, 10.22, 13.89], [5.852, 6.797, 12.447], [6.05, 4.673, 8.837], [7.695, 0.201, 11.465], [5.438, 9.182, 6.666], [8.047, 7.608, 6.386], [8.058, 1.578, 7.032], [2.674, 2.519, 11.226], [4.219, 7.905, 10.58], [2.16, 9.079, 7.798], [0.265, 2.458, 6.838], [9.608, 6.411, 8.62], [4.755, 3.789, 8.39], [6.921, 3.956, 10.014], [3.225, 7.067, 12.812], [10.496, 10.187, 11.155], [3.973, 8.956, 5.99], [9.394, 4.817, 12.547], [6.451, 1.424, 6.91], [6.905, 3.91, 12.782], [2.88, 4.518, 13.216], [10.213, 9.863, 7.468], [10.342, 5.154, 11.314], [0.446, 3.822, 10.607], [1.187, 9.284, 5.391], [5.628, 6.11, 9.389], [3.942, 1.559, 11.391], [9.506, 5.06, 7.722], [9.529, 6.035, 10.195], [2.666, 5.639, 12.134], [5.422, 9.258, 8.309], [1.712, 4.614, 7.448], [3.032, 2.526, 6.716], [6.487, 8.022, 6.259], [5.645, 2.652, 6.198], [4.106, 6.538, 9.7], [9.346, 2.083, 6.172], [3.34, 6.514, 8.289], [2.411, 8.58, 6.263], [6.914, 4.845, 7.456], [0.301, 1.334, 17.852], [8.411, 7.38, 7.995], [0.776, 9.404, 9.977], [8.961, 10.15, 10.641], [1.291, 2.458, 10.437], [0.404, 7.352, 8.392], [8.251, 6.157, 5.673], [1.647, 2.975, 7.47], [6.047, 0.08, 6.106], [4.61, 7.744, 12.171], [5.942, 1.275, 8.443], [6.675, 3.146, 11.4], [10.173, 9.781, 5.847], [5.426, 0.018, 9.366], [8.738, 3.546, 5.688], [4.062, 0.469, 10.166], [0.667, 8.96, 8.412], [5.226, 2.496, 11.326], [4.797, 9.137, 12.923], [3.8, 0.989, 12.904], [3.354, 2.133, 16.192], [1.967, 4.466, 22.206], [8.964, 4.459, 22.212], [0.215, 0.324, 21.915], [0.22, 7.049, 23.308], [7.893, 5.674, 19.071], [8.611, 2.75, 16.48], [7.218, 5.575, 21.928], [9.718, 7.654, 17.244], [7.218, 0.326, 21.922], [5.469, 5.905, 23.739], [0.199, 3.046, 21.724], [3.716, 1.796, 23.308], [3.45, 10.334, 17.813], [1.965, 0.656, 23.725], [0.999, 8.947, 16.643], [5.464, 3.094, 23.692], [5.948, 5.398, 15.891], [1.975, 8.349, 23.671], [3.734, 8.298, 21.719], [0.211, 1.797, 23.307], [6.112, 6.547, 18.838], [3.725, 7.051, 23.307], [9.544, 0.495, 15.164], [8.971, 8.346, 23.685], [5.576, 4.122, 20.177], [1.971, 5.909, 23.731], [1.958, 3.096, 23.674], [5.47, 9.711, 22.203], [0.223, 2.792, 19.48], [8.967, 0.651, 23.732], [3.72, 0.326, 21.913], [5.475, 8.347, 23.682], [6.9, 2.558, 19.493], [1.924, 5.698, 17.887], [5.47, 4.46, 22.215], [3.31, 7.225, 18.458], [3.613, 0.551, 19.706], [3.693, 4.598, 17.816], [5.053, 1.184, 16.718], [5.462, 0.651, 23.73], [8.692, 5.792, 17.211], [0.549, 4.045, 17.904], [7.214, 1.797, 23.314], [5.321, 10.088, 20.13], [8.966, 9.71, 22.205], [3.1, 6.31, 16.028], [8.973, 5.904, 23.736], [3.724, 3.047, 21.726], [2.236, 2.108, 19.66], [3.722, 5.573, 21.923], [10.012, 4.327, 16.185], [9.41, 8.036, 14.759], [1.957, 4.67, 19.94], [5.606, 8.395, 16.939], [8.958, 3.094, 23.69], [7.212, 3.044, 21.729], [1.968, 9.715, 22.199], [5.094, 0.119, 15.078], [0.216, 5.572, 21.922], [3.695, 3.676, 19.576], [2.055, 9.775, 20.037], [2.119, 8.77, 18.337], [8.846, 1.777, 19.354], [7.053, 3.933, 18.117], [4.833, 2.041, 18.882], [4.926, 6.638, 17.194], [6.858, 0.96, 17.912], [0.214, 8.296, 21.722], [7.222, 7.051, 23.314], [8.892, 0.928, 17.33], [7.224, 8.295, 21.724], [3.99, 4.107, 15.141], [5.932, 2.73, 15.811], [6.793, 8.899, 18.824], [7.093, 3.984, 16.308], [7.904, 10.28, 13.022], [0.744, 7.242, 18.558], [8.748, 9.422, 17.394], [8.699, 7.482, 19.072], [0.395, 3.104, 14.92], [0.552, 6.098, 16.205], [8.865, 2.568, 13.746], [7.751, 1.864, 11.49], [1.539, 7.642, 14.612], [9.283, 9.644, 14.006], [1.448, 0.933, 15.821], [7.66, 6.16, 13.563], [8.303, 4.524, 14.982], [2.677, 9.72, 14.496], [9.024, 4.297, 20.064], [0.071, 9.644, 12.691]]}, "structure_after_r2SCAN": {"cell_angstrom": [10.5, 10.5, 29.0], "elements": "O O O O O O Si Si Si O O O Si O Si Si Si Si O O O O O Si O O O Si O O Si O O O Si O O O Si O O Si O O O O O Si Si O Si O O O O O Si O O Si O Si O Si Si Si O O Si O O O O Hf Hf O Hf Hf O O Hf O O O Hf O O O O O O O Hf O Hf O O O O O Hf Hf O O O Hf Hf Hf O Hf O Hf O O O Hf O Hf O O O O O Hf O O O O O Hf O O Hf O Hf O O O Hf O O Hf Hf O La O La Al O O O O O O La O La Al La La O O O O", "tags": "11001100000011010001100001110101101101101100000100001011100001010101011112222112122221212122212121222122211211112112121221211112221211111111221211111111111111111111", "positions_angstrom": [[1.032, 6.111, 11.804], [3.36, 5.466, 10.637], [2.245, 6.961, 6.048], [9.739, 0.756, 5.261], [0.293, 1.31, 11.057], [6.332, 10.194, 10.613], [4.377, 3.445, 6.829], [8.325, 4.834, 6.61], [2.793, 5.748, 6.976], [3.972, 4.904, 6.197], [1.731, 2.239, 8.899], [9.006, 8.667, 5.589], [4.183, 10.253, 13.776], [5.769, 6.718, 12.329], [6.05, 4.673, 8.837], [7.622, 0.193, 11.419], [5.438, 9.182, 6.666], [8.047, 7.608, 6.386], [8.058, 1.578, 7.032], [2.572, 2.476, 11.256], [4.204, 7.94, 10.507], [2.16, 9.079, 7.798], [0.265, 2.458, 6.838], [9.608, 6.411, 8.62], [4.755, 3.789, 8.39], [6.966, 3.961, 9.97], [3.179, 7.1, 12.696], [10.418, 10.218, 11.104], [3.973, 8.956, 5.99], [9.353, 4.808, 12.478], [6.451, 1.424, 6.91], [6.804, 3.915, 12.72], [2.756, 4.538, 13.097], [10.213, 9.863, 7.468], [10.3, 5.172, 11.269], [0.427, 3.871, 10.524], [1.187, 9.284, 5.391], [5.633, 6.111, 9.381], [3.907, 1.596, 11.278], [9.506, 5.06, 7.722], [9.468, 6.066, 10.181], [2.594, 5.678, 12.041], [5.422, 9.258, 8.309], [1.712, 4.614, 7.448], [3.032, 2.526, 6.716], [6.487, 8.022, 6.259], [5.645, 2.652, 6.198], [4.115, 6.548, 9.679], [9.346, 2.083, 6.172], [3.34, 6.514, 8.289], [2.411, 8.58, 6.263], [6.914, 4.845, 7.456], [0.305, 1.408, 17.659], [8.411, 7.38, 7.995], [0.747, 9.433, 9.962], [8.885, 10.14, 10.583], [1.224, 2.477, 10.414], [0.404, 7.352, 8.392], [8.251, 6.157, 5.673], [1.647, 2.975, 7.47], [6.047, 0.08, 6.106], [4.588, 7.741, 12.094], [5.942, 1.275, 8.443], [6.614, 3.157, 11.338], [10.173, 9.781, 5.847], [5.38, 0.025, 9.34], [8.738, 3.546, 5.688], [3.991, 0.498, 10.061], [0.667, 8.96, 8.412], [5.133, 2.602, 11.119], [4.854, 9.1, 12.872], [3.928, 0.997, 12.766], [3.389, 2.257, 15.925], [1.976, 4.669, 21.906], [8.974, 4.663, 21.912], [0.225, 0.527, 21.614], [0.23, 7.252, 23.007], [7.802, 5.785, 18.858], [8.621, 2.834, 16.279], [7.228, 5.778, 21.627], [9.668, 7.744, 17.04], [7.228, 0.529, 21.621], [5.479, 6.108, 23.438], [0.209, 3.249, 21.423], [3.726, 1.999, 23.007], [3.426, 10.502, 17.546], [1.975, 0.859, 23.424], [0.952, 9.093, 16.393], [5.473, 3.297, 23.391], [5.992, 5.558, 15.648], [1.985, 8.552, 23.37], [3.744, 8.501, 21.418], [0.221, 2.001, 23.006], [6.047, 6.698, 18.544], [3.735, 7.254, 23.006], [9.503, 0.567, 15.019], [8.98, 8.55, 23.384], [5.603, 4.32, 19.881], [1.981, 6.112, 23.43], [1.968, 3.299, 23.373], [5.48, 9.914, 21.902], [0.181, 2.885, 19.242], [8.976, 0.854, 23.432], [3.729, 0.529, 21.612], [5.485, 8.55, 23.382], [6.892, 2.661, 19.255], [1.906, 5.863, 17.72], [5.479, 4.663, 21.915], [3.288, 7.427, 18.151], [3.591, 0.747, 19.424], [3.686, 4.775, 17.51], [5.085, 1.321, 16.496], [5.471, 0.854, 23.43], [8.684, 5.88, 17.024], [0.554, 4.15, 17.713], [7.224, 2.0, 23.014], [5.338, 10.34, 19.839], [8.976, 9.913, 21.905], [3.127, 6.5, 15.716], [8.983, 6.107, 23.436], [3.734, 3.25, 21.426], [2.242, 2.335, 19.397], [3.732, 5.776, 21.622], [10.031, 4.431, 16.001], [9.298, 8.066, 14.663], [2.049, 4.961, 19.655], [5.609, 8.576, 16.658], [8.967, 3.297, 23.39], [7.222, 3.247, 21.429], [1.978, 9.918, 21.898], [5.213, 0.208, 14.904], [0.226, 5.775, 21.621], [3.726, 3.874, 19.281], [2.035, 9.983, 19.759], [2.075, 8.951, 18.077], [8.83, 1.872, 19.141], [7.054, 4.029, 17.882], [4.826, 2.223, 18.604], [4.898, 6.838, 16.886], [6.862, 1.078, 17.692], [0.224, 8.5, 21.421], [7.232, 7.254, 23.013], [8.896, 1.014, 17.126], [7.234, 8.498, 21.424], [4.029, 4.248, 14.933], [5.971, 2.855, 15.579], [6.76, 9.02, 18.584], [7.098, 4.115, 16.107], [7.824, 10.246, 12.958], [0.725, 7.421, 18.342], [8.717, 9.517, 17.202], [8.647, 7.567, 18.863], [0.37, 3.169, 14.748], [0.56, 6.199, 16.019], [8.768, 2.611, 13.681], [7.649, 1.848, 11.44], [1.539, 7.76, 14.44], [9.208, 9.679, 13.939], [1.471, 1.076, 15.597], [7.63, 6.262, 13.463], [8.313, 4.626, 14.829], [2.744, 9.813, 14.368], [9.025, 4.426, 19.779], [0.014, 9.674, 12.637]]}, "run_times": ["melt and quench of 2 cells with the learned potential PET-MAD, 64 runs (164 atoms): 2,437 to 4,564 s each on 4 vCPUs (AMD EPYC, Intel Xeon).", "r²SCAN relaxation, 128 runs (164 atoms): 139 to 1,220 s each on 16 vCPUs (AMD EPYC, Intel Xeon).", "HSE06 single point, 4 runs (164 atoms): 522 to 1,167 s each on 16 vCPUs (AMD EPYC, Intel Xeon)."]}